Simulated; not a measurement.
{"material": "amorphous La₂Ti₂O₇ on GaN", "family": "amorphous insulators on GaN and silicon carbide", "design": {"channel": "GaN", "host": "Ti", "guest": "La", "share": 0.5, "nitrogen": 0}, "what": "one periodic stack of amorphous La₂Ti₂O₇ and GaN(0001), with two interfaces", "formula": "Ga120La18Ti18H18N120O72", "method": "Quenched from the melt with the learned potential PET-MAD, and partly relaxed in r²SCAN with the channel's inner planes held. The barriers use this stack's line-up, HSE06 edges for the channel, and dielectric-dependent PBE0 edges for the vibrating glass. The channel is two mirrored halves, whose backs are capped with hydrogen and face each other across a gap.", "check_against_measurements": {"summary": "Barriers for holes were compared with 18 photoemission values from three groups, mostly of simple oxides on GaN. A change of insulator within one group's values was 0.63 eV off, against 1.03 eV for predicting no change, but among the metal oxides alone it was hardly better than predicting no change. Barriers for electrons failed the same check (1.6 eV off, no better than no change), and oxynitrides, the interface's own dipole and the other properties are unchecked.", "properties": {"barrier for holes": {"bar": "missed, with an error in a change of 0.63 eV, where 0.5 was allowed and predicting no change gives 1.03", "least_change_taken_as_resolved": "0.65 eV"}}, "failed": {"barrier for electrons": "an error in a change of 1.63 eV, against a bar of 0.50 and 1.60 for predicting no change"}}, "known_limit": "Against 12 measured cases on GaN and SiC, ten of this method's conduction edges were within about 0.8 eV, as often high as low. MgO's was about 3 eV too low, and that of an oxide of Al and Ti 1.5 eV too high. So a change in the barrier for electrons between insulators was no better than predicting none.", "caveats": ["By our own rule, a cell is partly crystallised if its cations' strongest Bragg peak is over half a perfect crystal's. Glassy ones have 0.15 to 0.4 of it, and some lie between.", "The hybrid's gaps of these glasses can miss those of real films by about 2 eV either way. Silica's is 9.9 eV against a measured 8.9 (Afanas'ev and Stesmans, 2000), and MgO's barriers on GaN are 2.3 eV for holes and 0.1 for electrons, against a measured 1.2 and 2.8 (Supardan and colleagues, 2019)."], "against_photoemission": "This very pair wasn't compared. In the check's La₂O₃ on GaN, the barrier for holes is 0.97 eV below one group's measured value. In the check's TiO₂ on GaN, the insulator's conduction edge over the channel's valence edge is 0.53 eV above one group's measured value, and the barrier for holes is 0.34 eV above one group's measured value. This design may miss by another amount.", "quench_ps": 13.8, "partly_crystallised": false, "strongest_bragg_peak_of_the_cations": 0.187, "barriers_ev": {"electrons": 1.024, "holes": 0.911}, "r2scan_gap_at_one_k_point_ev": 2.336, "largest_force_left_ev_angstrom": 0.116, "structure_from_learned_potential": {"lattice_angstrom": [[9.567, 5.524, 0.0], [-9.567, 5.524, 0.0], [0.0, 0.0, 45.523]], "sites_fractional": [["Ga", 0.9959, 0.4961, 0.6197], ["Ga", 0.1652, 0.8334, 0.6089], ["Ga", 0.9992, 0.0036, 0.6138], ["Ga", 0.1699, 0.3373, 0.6169], ["Ga", 0.3319, 0.667, 0.6149], ["Ga", 0.3317, 0.168, 0.6165], ["Ga", 0.4986, 0.5007, 0.6151], ["Ga", 0.6649, 0.8365, 0.6158], ["Ga", 0.5025, 0.0008, 0.6162], ["Ga", 0.6677, 0.3365, 0.6195], ["Ga", 0.8279, 0.667, 0.6155], ["Ga", 0.8321, 0.1667, 0.6158], ["N", 0.1619, 0.6636, 0.6028], ["N", 0.3339, 0.0005, 0.6022], ["N", 0.1684, 0.1714, 0.6016], ["N", 0.3335, 0.5024, 0.6016], ["N", 0.4983, 0.8341, 0.6015], ["N", 0.4999, 0.3337, 0.6031], ["N", 0.664, 0.669, 0.6015], ["N", 0.8306, 0.9986, 0.6014], ["N", 0.6649, 0.1696, 0.6027], ["N", 0.8334, 0.5017, 0.6035], ["N", 0.9974, 0.8322, 0.6016], ["N", 0.0023, 0.3363, 0.6029], ["Ga", 0.1653, 0.6637, 0.5588], ["Ga", 0.3353, 0.0019, 0.5585], ["Ga", 0.1677, 0.1683, 0.5591], ["Ga", 0.3332, 0.4997, 0.559], ["Ga", 0.5003, 0.8337, 0.5589], ["Ga", 0.5011, 0.3337, 0.5599], ["Ga", 0.666, 0.667, 0.5589], ["Ga", 0.8323, 0.9999, 0.5588], ["Ga", 0.6667, 0.1677, 0.5598], ["Ga", 0.8333, 0.4994, 0.5602], ["Ga", 0.998, 0.8328, 0.5581], ["Ga", 0.0008, 0.3341, 0.56], ["N", 0.0, 0.5, 0.5452], ["N", 0.1667, 0.8333, 0.5452], ["N", 0.0, 0.0, 0.5452], ["N", 0.1667, 0.3333, 0.5452], ["N", 0.3333, 0.6667, 0.5452], ["N", 0.3333, 0.1667, 0.5452], ["N", 0.5, 0.5, 0.5452], ["N", 0.6667, 0.8333, 0.5452], ["N", 0.5, 0.0, 0.5452], ["N", 0.6667, 0.3333, 0.5452], ["N", 0.8333, 0.6667, 0.5452], ["N", 0.8333, 0.1667, 0.5452], ["Ga", 0.0, 0.5, 0.5022], ["Ga", 0.1667, 0.8333, 0.5022], ["Ga", 0.0, 0.0, 0.5022], ["Ga", 0.1667, 0.3333, 0.5022], ["Ga", 0.3333, 0.6667, 0.5022], ["Ga", 0.3333, 0.1667, 0.5022], ["Ga", 0.5, 0.5, 0.5022], ["Ga", 0.6667, 0.8333, 0.5022], ["Ga", 0.5, 0.0, 0.5022], ["Ga", 0.6667, 0.3333, 0.5022], ["Ga", 0.8333, 0.6667, 0.5022], ["Ga", 0.8333, 0.1667, 0.5022], ["N", 0.1667, 0.6667, 0.4882], ["N", 0.3333, 1.0, 0.4882], ["N", 0.1667, 0.1667, 0.4882], ["N", 0.3333, 0.5, 0.4882], ["N", 0.5, 0.8333, 0.4882], ["N", 0.5, 0.3333, 0.4882], ["N", 0.6667, 0.6667, 0.4882], ["N", 0.8333, 1.0, 0.4882], ["N", 0.6667, 0.1667, 0.4882], ["N", 0.8333, 0.5, 0.4882], ["N", 0.0, 0.8333, 0.4882], ["N", 1.0, 0.3333, 0.4882], ["Ga", 0.1667, 0.6667, 0.4452], ["Ga", 0.3333, 1.0, 0.4452], ["Ga", 0.1667, 0.1667, 0.4452], ["Ga", 0.3333, 0.5, 0.4452], ["Ga", 0.5, 0.8333, 0.4452], ["Ga", 0.5, 0.3333, 0.4452], ["Ga", 0.6667, 0.6667, 0.4452], ["Ga", 0.8333, 1.0, 0.4452], ["Ga", 0.6667, 0.1667, 0.4452], ["Ga", 0.8333, 0.5, 0.4452], ["Ga", 0.0, 0.8333, 0.4452], ["Ga", 1.0, 0.3333, 0.4452], ["N", 0.0, 0.5, 0.4311], ["N", 0.1667, 0.8333, 0.4311], ["N", 0.0, 0.0, 0.4311], ["N", 0.1667, 0.3333, 0.4311], ["N", 0.3333, 0.6667, 0.4311], ["N", 0.3333, 0.1667, 0.4311], ["N", 0.5, 0.5, 0.4311], ["N", 0.6667, 0.8333, 0.4311], ["N", 0.5, 0.0, 0.4311], ["N", 0.6667, 0.3333, 0.4311], ["N", 0.8333, 0.6667, 0.4311], ["N", 0.8333, 0.1667, 0.4311], ["Ga", 0.0, 0.5, 0.3881], ["Ga", 0.1667, 0.8333, 0.3881], ["Ga", 0.0, 0.0, 0.3881], ["Ga", 0.1667, 0.3333, 0.3881], ["Ga", 0.3333, 0.6667, 0.3881], ["Ga", 0.3333, 0.1667, 0.3881], ["Ga", 0.5, 0.5, 0.3881], ["Ga", 0.6667, 0.8333, 0.3881], ["Ga", 0.5, 0.0, 0.3881], ["Ga", 0.6667, 0.3333, 0.3881], ["Ga", 0.8333, 0.6667, 0.3881], ["Ga", 0.8333, 0.1667, 0.3881], ["N", 0.1667, 0.6667, 0.3741], ["N", 0.3333, 1.0, 0.3741], ["N", 0.1667, 0.1667, 0.3741], ["N", 0.3333, 0.5, 0.3741], ["N", 0.5, 0.8333, 0.3741], ["N", 0.5, 0.3333, 0.3741], ["N", 0.6667, 0.6667, 0.3741], ["N", 0.8333, 1.0, 0.3741], ["N", 0.6667, 0.1667, 0.3741], ["N", 0.8333, 0.5, 0.3741], ["N", 0.0, 0.8333, 0.3741], ["N", 1.0, 0.3333, 0.3741], ["H", 0.3333, 1.0, 0.3517], ["H", 0.1667, 0.1667, 0.3517], ["H", 0.3333, 0.5, 0.3517], ["H", 0.5, 0.8333, 0.3517], ["H", 0.6667, 0.6667, 0.3517], ["H", 0.6667, 0.1667, 0.3517], ["H", 0.8333, 0.5, 0.3517], ["H", 0.0, 0.8333, 0.3517], ["H", 1.0, 0.3333, 0.3517], ["Ga", 0.0042, 0.4973, 0.0006], ["Ga", 0.1707, 0.8328, 0.9973], ["Ga", 0.0054, 0.0012, 0.0005], ["Ga", 0.1709, 0.3339, 0.0017], ["Ga", 0.3357, 0.6645, 0.9988], ["Ga", 0.3377, 0.1639, 0.001], ["Ga", 0.5043, 0.4963, 0.0007], ["Ga", 0.6718, 0.8327, 0.9987], ["Ga", 0.5049, 0.9992, 0.0001], ["Ga", 0.6727, 0.3314, 0.0007], ["Ga", 0.8352, 0.6649, 0.9995], ["Ga", 0.8383, 0.1646, 0.0031], ["N", 0.1693, 0.6669, 0.0129], ["N", 0.3354, 0.9966, 0.0137], ["N", 0.1722, 0.1663, 0.0148], ["N", 0.3381, 0.5002, 0.0142], ["N", 0.5034, 0.8317, 0.0131], ["N", 0.5046, 0.329, 0.0141], ["N", 0.6701, 0.6662, 0.0139], ["N", 0.8373, 0.9969, 0.0144], ["N", 0.6697, 0.1643, 0.0148], ["N", 0.8376, 0.4996, 0.014], ["N", 0.0046, 0.8328, 0.0126], ["N", 0.0048, 0.3327, 0.0154], ["Ga", 0.1674, 0.6673, 0.0564], ["Ga", 0.3331, 0.9988, 0.0568], ["Ga", 0.1674, 0.1666, 0.0574], ["Ga", 0.3343, 0.5007, 0.057], ["Ga", 0.5004, 0.8329, 0.0564], ["Ga", 0.5005, 0.3327, 0.0572], ["Ga", 0.6673, 0.6671, 0.0568], ["Ga", 0.8335, 0.9986, 0.0573], ["Ga", 0.6663, 0.1662, 0.0575], ["Ga", 0.834, 0.5002, 0.057], ["Ga", 0.0011, 0.8331, 0.0563], ["Ga", 0.001, 0.3337, 0.0579], ["N", 0.0, 0.5, 0.0711], ["N", 0.1667, 0.8333, 0.0711], ["N", 0.0, 0.0, 0.0711], ["N", 0.1667, 0.3333, 0.0711], ["N", 0.3333, 0.6667, 0.0711], ["N", 0.3333, 0.1667, 0.0711], ["N", 0.5, 0.5, 0.0711], ["N", 0.6667, 0.8333, 0.0711], ["N", 0.5, 0.0, 0.0711], ["N", 0.6667, 0.3333, 0.0711], ["N", 0.8333, 0.6667, 0.0711], ["N", 0.8333, 0.1667, 0.0711], ["Ga", 0.0, 0.5, 0.1141], ["Ga", 0.1667, 0.8333, 0.1141], ["Ga", 0.0, 0.0, 0.1141], ["Ga", 0.1667, 0.3333, 0.1141], ["Ga", 0.3333, 0.6667, 0.1141], ["Ga", 0.3333, 0.1667, 0.1141], ["Ga", 0.5, 0.5, 0.1141], ["Ga", 0.6667, 0.8333, 0.1141], ["Ga", 0.5, 0.0, 0.1141], ["Ga", 0.6667, 0.3333, 0.1141], ["Ga", 0.8333, 0.6667, 0.1141], ["Ga", 0.8333, 0.1667, 0.1141], ["N", 0.1667, 0.6667, 0.1282], ["N", 0.3333, 1.0, 0.1282], ["N", 0.1667, 0.1667, 0.1282], ["N", 0.3333, 0.5, 0.1282], ["N", 0.5, 0.8333, 0.1282], ["N", 0.5, 0.3333, 0.1282], ["N", 0.6667, 0.6667, 0.1282], ["N", 0.8333, 1.0, 0.1282], ["N", 0.6667, 0.1667, 0.1282], ["N", 0.8333, 0.5, 0.1282], ["N", 0.0, 0.8333, 0.1282], ["N", 1.0, 0.3333, 0.1282], ["Ga", 0.1667, 0.6667, 0.1712], ["Ga", 0.3333, 1.0, 0.1712], ["Ga", 0.1667, 0.1667, 0.1712], ["Ga", 0.3333, 0.5, 0.1712], ["Ga", 0.5, 0.8333, 0.1712], ["Ga", 0.5, 0.3333, 0.1712], ["Ga", 0.6667, 0.6667, 0.1712], ["Ga", 0.8333, 1.0, 0.1712], ["Ga", 0.6667, 0.1667, 0.1712], ["Ga", 0.8333, 0.5, 0.1712], ["Ga", 0.0, 0.8333, 0.1712], ["Ga", 1.0, 0.3333, 0.1712], ["N", 0.0, 0.5, 0.1852], ["N", 0.1667, 0.8333, 0.1852], ["N", 0.0, 0.0, 0.1852], ["N", 0.1667, 0.3333, 0.1852], ["N", 0.3333, 0.6667, 0.1852], ["N", 0.3333, 0.1667, 0.1852], ["N", 0.5, 0.5, 0.1852], ["N", 0.6667, 0.8333, 0.1852], ["N", 0.5, 0.0, 0.1852], ["N", 0.6667, 0.3333, 0.1852], ["N", 0.8333, 0.6667, 0.1852], ["N", 0.8333, 0.1667, 0.1852], ["Ga", 0.0, 0.5, 0.2282], ["Ga", 0.1667, 0.8333, 0.2282], ["Ga", 0.0, 0.0, 0.2282], ["Ga", 0.1667, 0.3333, 0.2282], ["Ga", 0.3333, 0.6667, 0.2282], ["Ga", 0.3333, 0.1667, 0.2282], ["Ga", 0.5, 0.5, 0.2282], ["Ga", 0.6667, 0.8333, 0.2282], ["Ga", 0.5, 0.0, 0.2282], ["Ga", 0.6667, 0.3333, 0.2282], ["Ga", 0.8333, 0.6667, 0.2282], ["Ga", 0.8333, 0.1667, 0.2282], ["N", 0.1667, 0.6667, 0.2423], ["N", 0.3333, 1.0, 0.2423], ["N", 0.1667, 0.1667, 0.2423], ["N", 0.3333, 0.5, 0.2423], ["N", 0.5, 0.8333, 0.2423], ["N", 0.5, 0.3333, 0.2423], ["N", 0.6667, 0.6667, 0.2423], ["N", 0.8333, 1.0, 0.2423], ["N", 0.6667, 0.1667, 0.2423], ["N", 0.8333, 0.5, 0.2423], ["N", 0.0, 0.8333, 0.2423], ["N", 1.0, 0.3333, 0.2423], ["H", 0.3333, 1.0, 0.2647], ["H", 0.1667, 0.1667, 0.2647], ["H", 0.3333, 0.5, 0.2647], ["H", 0.5, 0.8333, 0.2647], ["H", 0.6667, 0.6667, 0.2647], ["H", 0.6667, 0.1667, 0.2647], ["H", 0.8333, 0.5, 0.2647], ["H", 0.0, 0.8333, 0.2647], ["H", 1.0, 0.3333, 0.2647], ["O", 0.1283, 0.582, 0.7939], ["Ti", 0.6458, 0.6737, 0.6747], ["Ti", 0.8467, 0.319, 0.9434], ["Ti", 0.3574, 0.9802, 0.937], ["La", 0.5429, 0.1703, 0.6903], ["La", 0.876, 0.3844, 0.8673], ["O", 0.8443, 0.1722, 0.9624], ["La", 0.2724, 0.5735, 0.8373], ["O", 0.9262, 0.8318, 0.9053], ["O", 0.6194, 0.6158, 0.7645], ["O", 0.3988, 0.1114, 0.9055], ["La", 0.9753, 0.2769, 0.6887], ["Ti", 0.4796, 0.161, 0.8644], ["O", 0.8187, 0.2312, 0.9085], ["O", 0.4267, 0.7174, 0.7863], ["O", 0.0242, 0.0076, 0.6528], ["O", 0.289, 0.8914, 0.7651], ["O", 0.0905, 0.9342, 0.7455], ["O", 0.7991, 0.6767, 0.6557], ["O", 0.3417, 0.3699, 0.9118], ["Ti", 0.5674, 0.4698, 0.7357], ["O", 0.5179, 0.4837, 0.9611], ["O", 0.9234, 0.0786, 0.7599], ["O", 0.474, 0.6647, 0.6991], ["O", 0.6881, 0.4093, 0.7292], ["O", 0.2028, 0.3662, 0.6575], ["O", 0.6384, 0.8229, 0.6575], ["O", 0.6838, 0.8407, 0.9582], ["O", 0.6412, 0.8589, 0.8945], ["O", 0.3233, 0.1434, 0.6565], ["La", 0.4583, 0.9478, 0.8078], ["O", 0.7397, 0.1573, 0.7149], ["O", 0.7161, 0.6515, 0.7104], ["La", 0.1671, 0.6232, 0.9227], ["O", 0.195, 0.8436, 0.9558], ["O", 0.6529, 0.0946, 0.7787], ["La", 0.2144, 0.2025, 0.7446], ["O", 0.7417, 0.8403, 0.8048], ["O", 0.3703, 0.8515, 0.7081], ["O", 0.5019, 0.0092, 0.8609], ["O", 0.501, 0.0171, 0.9594], ["O", 0.9374, 0.976, 0.8541], ["O", 0.178, 0.3202, 0.9611], ["La", 0.6995, 0.3273, 0.781], ["Ti", 0.032, 0.3924, 0.7888], ["Ti", 0.5717, 0.691, 0.7955], ["O", 0.5189, 0.1975, 0.8201], ["O", 0.3096, 0.078, 0.7127], ["Ti", 0.4797, 0.8409, 0.8798], ["O", 0.6267, 0.3216, 0.8759], ["O", 0.9053, 0.3381, 0.7602], ["O", 0.363, 0.649, 0.888], ["O", 0.4853, 0.7911, 0.8411], ["O", 0.1706, 0.3469, 0.7835], ["O", 0.4165, 0.3921, 0.7099], ["La", 0.9036, 0.5904, 0.6912], ["O", 0.2264, 0.3438, 0.8482], ["O", 0.4995, 0.9789, 0.6568], ["Ti", 0.1851, 0.1835, 0.9437], ["O", 0.6745, 0.8948, 0.7403], ["Ti", 0.1946, 0.3192, 0.8878], ["La", 0.8408, 0.0121, 0.926], ["O", 0.5016, 0.522, 0.6562], ["Ti", 0.3355, 0.4767, 0.6859], ["La", 0.2815, 0.6587, 0.744], ["Ti", 0.1492, 0.9052, 0.7858], ["La", 0.9616, 0.0912, 0.8125], ["Ti", 0.4566, 0.8127, 0.6775], ["O", 0.84, 0.661, 0.9593], ["O", 0.6972, 0.326, 0.9594], ["La", 0.8383, 0.8298, 0.7503], ["O", 0.3511, 0.8573, 0.9081], ["O", 0.1713, 0.0823, 0.7954], ["La", 0.5061, 0.645, 0.9322], ["O", 0.0275, 0.034, 0.9597], ["O", 0.0979, 0.8582, 0.6876], ["O", 0.1987, 0.8611, 0.8225], ["O", 0.3108, 0.1523, 0.8557], ["O", 0.33, 0.6516, 0.9584], ["O", 0.9282, 0.7203, 0.8497], ["O", 0.3264, 0.6763, 0.6557], ["Ti", 0.8479, 0.6572, 0.9208], ["O", 0.0965, 0.6828, 0.726], ["Ti", 0.2021, 0.882, 0.7216], ["Ti", 0.1591, 0.0516, 0.6785], ["O", 0.2093, 0.4564, 0.7135], ["La", 0.7398, 0.749, 0.8587], ["Ti", 0.0034, 0.6544, 0.8227], ["O", 0.3286, 0.1526, 0.9585], ["Ti", 0.7548, 0.0756, 0.748], ["O", 0.1008, 0.4096, 0.8932], ["O", 0.9736, 0.7566, 0.789], ["O", 0.6688, 0.3432, 0.6596], ["O", 0.0952, 0.1409, 0.9056], ["O", 0.0856, 0.5992, 0.8527], ["O", 0.99, 0.494, 0.6602], ["La", 0.5411, 0.3439, 0.9254], ["O", 0.6732, 0.5905, 0.9043], ["O", 0.099, 0.1474, 0.7024], ["O", 0.0048, 0.4691, 0.96], ["O", 0.8505, 0.482, 0.8166], ["La", 0.1136, 0.9409, 0.8708], ["O", 0.8393, 0.1616, 0.6547], ["O", 0.9093, 0.5338, 0.9101], ["La", 0.3724, 0.303, 0.8157], ["O", 0.4704, 0.3366, 0.7654], ["O", 0.9447, 0.2902, 0.8223], ["O", 0.5194, 0.563, 0.8245]]}, "structure_after_r2scan": {"lattice_angstrom": [[9.567, 5.524, 0.0], [-9.567, 5.524, 0.0], [0.0, 0.0, 45.523]], "sites_fractional": [["Ga", 0.9938, 0.496, 0.6199], ["Ga", 0.1645, 0.8338, 0.6096], ["Ga", 0.9978, 0.0033, 0.6141], ["Ga", 0.1674, 0.337, 0.6172], ["Ga", 0.3306, 0.6663, 0.6156], ["Ga", 0.3299, 0.1677, 0.6167], ["Ga", 0.4967, 0.5004, 0.6156], ["Ga", 0.6635, 0.8363, 0.6163], ["Ga", 0.5008, 0.9999, 0.6169], ["Ga", 0.6657, 0.3355, 0.6195], ["Ga", 0.8262, 0.6668, 0.6158], ["Ga", 0.831, 0.1664, 0.6159], ["N", 0.1613, 0.664, 0.603], ["N", 0.3332, 0.0007, 0.6023], ["N", 0.167, 0.1713, 0.6017], ["N", 0.3319, 0.5021, 0.6017], ["N", 0.4966, 0.8333, 0.6019], ["N", 0.4983, 0.3338, 0.6031], ["N", 0.6622, 0.6688, 0.6016], ["N", 0.8292, 0.9979, 0.6014], ["N", 0.6631, 0.1685, 0.6027], ["N", 0.8315, 0.5015, 0.6034], ["N", 0.9963, 0.8319, 0.6017], ["N", 0.0006, 0.3364, 0.6028], ["Ga", 0.1653, 0.6639, 0.5592], ["Ga", 0.3354, 0.0019, 0.5589], ["Ga", 0.1675, 0.1685, 0.5593], ["Ga", 0.3331, 0.4997, 0.5593], ["Ga", 0.5, 0.8336, 0.5593], ["Ga", 0.5007, 0.3336, 0.5601], ["Ga", 0.6657, 0.6671, 0.5592], ["Ga", 0.832, 0.9997, 0.559], ["Ga", 0.6664, 0.1676, 0.56], ["Ga", 0.833, 0.4993, 0.5604], ["Ga", 0.9979, 0.8327, 0.5584], ["Ga", 0.0006, 0.3341, 0.5601], ["N", 0.0, 0.5, 0.5452], ["N", 0.1667, 0.8333, 0.5452], ["N", 0.0, 0.0, 0.5452], ["N", 0.1667, 0.3333, 0.5452], ["N", 0.3333, 0.6667, 0.5452], ["N", 0.3333, 0.1667, 0.5452], ["N", 0.5, 0.5, 0.5452], ["N", 0.6667, 0.8333, 0.5452], ["N", 0.5, 0.0, 0.5452], ["N", 0.6667, 0.3333, 0.5452], ["N", 0.8333, 0.6667, 0.5452], ["N", 0.8333, 0.1667, 0.5452], ["Ga", 0.0, 0.5, 0.5022], ["Ga", 0.1667, 0.8333, 0.5022], ["Ga", 0.0, 0.0, 0.5022], ["Ga", 0.1667, 0.3333, 0.5022], ["Ga", 0.3333, 0.6667, 0.5022], ["Ga", 0.3333, 0.1667, 0.5022], ["Ga", 0.5, 0.5, 0.5022], ["Ga", 0.6667, 0.8333, 0.5022], ["Ga", 0.5, 0.0, 0.5022], ["Ga", 0.6667, 0.3333, 0.5022], ["Ga", 0.8333, 0.6667, 0.5022], ["Ga", 0.8333, 0.1667, 0.5022], ["N", 0.1667, 0.6667, 0.4882], ["N", 0.3333, 1.0, 0.4882], ["N", 0.1667, 0.1667, 0.4882], ["N", 0.3333, 0.5, 0.4882], ["N", 0.5, 0.8333, 0.4882], ["N", 0.5, 0.3333, 0.4882], ["N", 0.6667, 0.6667, 0.4882], ["N", 0.8333, 1.0, 0.4882], ["N", 0.6667, 0.1667, 0.4882], ["N", 0.8333, 0.5, 0.4882], ["N", 0.0, 0.8333, 0.4882], ["N", 1.0, 0.3333, 0.4882], ["Ga", 0.1667, 0.6667, 0.4452], ["Ga", 0.3333, 1.0, 0.4452], ["Ga", 0.1667, 0.1667, 0.4452], ["Ga", 0.3333, 0.5, 0.4452], ["Ga", 0.5, 0.8333, 0.4452], ["Ga", 0.5, 0.3333, 0.4452], ["Ga", 0.6667, 0.6667, 0.4452], ["Ga", 0.8333, 1.0, 0.4452], ["Ga", 0.6667, 0.1667, 0.4452], ["Ga", 0.8333, 0.5, 0.4452], ["Ga", 0.0, 0.8333, 0.4452], ["Ga", 1.0, 0.3333, 0.4452], ["N", 0.0, 0.5, 0.4311], ["N", 0.1667, 0.8333, 0.4311], ["N", 0.0, 0.0, 0.4311], ["N", 0.1667, 0.3333, 0.4311], ["N", 0.3333, 0.6667, 0.4311], ["N", 0.3333, 0.1667, 0.4311], ["N", 0.5, 0.5, 0.4311], ["N", 0.6667, 0.8333, 0.4311], ["N", 0.5, 0.0, 0.4311], ["N", 0.6667, 0.3333, 0.4311], ["N", 0.8333, 0.6667, 0.4311], ["N", 0.8333, 0.1667, 0.4311], ["Ga", 0.0, 0.5, 0.3881], ["Ga", 0.1667, 0.8333, 0.3881], ["Ga", 0.0, 0.0, 0.3881], ["Ga", 0.1667, 0.3333, 0.3881], ["Ga", 0.3333, 0.6667, 0.3881], ["Ga", 0.3333, 0.1667, 0.3881], ["Ga", 0.5, 0.5, 0.3881], ["Ga", 0.6667, 0.8333, 0.3881], ["Ga", 0.5, 0.0, 0.3881], ["Ga", 0.6667, 0.3333, 0.3881], ["Ga", 0.8333, 0.6667, 0.3881], ["Ga", 0.8333, 0.1667, 0.3881], ["N", 0.1667, 0.6667, 0.3741], ["N", 0.3333, 1.0, 0.3741], ["N", 0.1667, 0.1667, 0.3741], ["N", 0.3333, 0.5, 0.3741], ["N", 0.5, 0.8333, 0.3741], ["N", 0.5, 0.3333, 0.3741], ["N", 0.6667, 0.6667, 0.3741], ["N", 0.8333, 1.0, 0.3741], ["N", 0.6667, 0.1667, 0.3741], ["N", 0.8333, 0.5, 0.3741], ["N", 0.0, 0.8333, 0.3741], ["N", 1.0, 0.3333, 0.3741], ["H", 0.3333, 1.0, 0.3517], ["H", 0.1667, 0.1667, 0.3517], ["H", 0.3333, 0.5, 0.3517], ["H", 0.5, 0.8333, 0.3517], ["H", 0.6667, 0.6667, 0.3517], ["H", 0.6667, 0.1667, 0.3517], ["H", 0.8333, 0.5, 0.3517], ["H", 0.0, 0.8333, 0.3517], ["H", 1.0, 0.3333, 0.3517], ["Ga", 0.0024, 0.4976, 0.0005], ["Ga", 0.1691, 0.8335, 0.9976], ["Ga", 0.0038, 0.0016, 0.0], ["Ga", 0.1696, 0.3342, 0.002], ["Ga", 0.3338, 0.6647, 0.9988], ["Ga", 0.3356, 0.1645, 0.0008], ["Ga", 0.5032, 0.4972, 0.0006], ["Ga", 0.6701, 0.8332, 0.9985], ["Ga", 0.5029, 0.0002, 0.9998], ["Ga", 0.6713, 0.3323, 0.0007], ["Ga", 0.834, 0.6659, 0.9995], ["Ga", 0.8369, 0.165, 0.003], ["N", 0.1677, 0.6672, 0.0131], ["N", 0.3343, 0.9976, 0.0138], ["N", 0.1706, 0.1664, 0.0149], ["N", 0.3371, 0.5008, 0.0144], ["N", 0.502, 0.8328, 0.013], ["N", 0.5034, 0.3295, 0.0142], ["N", 0.6691, 0.667, 0.0141], ["N", 0.8361, 0.9975, 0.0144], ["N", 0.6686, 0.165, 0.0148], ["N", 0.8363, 0.5002, 0.0141], ["N", 0.0034, 0.8338, 0.0128], ["N", 0.0032, 0.3331, 0.0155], ["Ga", 0.1671, 0.6673, 0.0563], ["Ga", 0.3331, 0.9993, 0.0567], ["Ga", 0.1671, 0.1665, 0.0573], ["Ga", 0.3341, 0.5007, 0.057], ["Ga", 0.5004, 0.8332, 0.0562], ["Ga", 0.5003, 0.3328, 0.0571], ["Ga", 0.6672, 0.6672, 0.0567], ["Ga", 0.8334, 0.9988, 0.0571], ["Ga", 0.6661, 0.1662, 0.0573], ["Ga", 0.8338, 0.5004, 0.0569], ["Ga", 0.0009, 0.8334, 0.0562], ["Ga", 0.0007, 0.3338, 0.0578], ["N", 0.0, 0.5, 0.0711], ["N", 0.1667, 0.8333, 0.0711], ["N", 0.0, 0.0, 0.0711], ["N", 0.1667, 0.3333, 0.0711], ["N", 0.3333, 0.6667, 0.0711], ["N", 0.3333, 0.1667, 0.0711], ["N", 0.5, 0.5, 0.0711], ["N", 0.6667, 0.8333, 0.0711], ["N", 0.5, 0.0, 0.0711], ["N", 0.6667, 0.3333, 0.0711], ["N", 0.8333, 0.6667, 0.0711], ["N", 0.8333, 0.1667, 0.0711], ["Ga", 0.0, 0.5, 0.1141], ["Ga", 0.1667, 0.8333, 0.1141], ["Ga", 0.0, 0.0, 0.1141], ["Ga", 0.1667, 0.3333, 0.1141], ["Ga", 0.3333, 0.6667, 0.1141], ["Ga", 0.3333, 0.1667, 0.1141], ["Ga", 0.5, 0.5, 0.1141], ["Ga", 0.6667, 0.8333, 0.1141], ["Ga", 0.5, 0.0, 0.1141], ["Ga", 0.6667, 0.3333, 0.1141], ["Ga", 0.8333, 0.6667, 0.1141], ["Ga", 0.8333, 0.1667, 0.1141], ["N", 0.1667, 0.6667, 0.1282], ["N", 0.3333, 1.0, 0.1282], ["N", 0.1667, 0.1667, 0.1282], ["N", 0.3333, 0.5, 0.1282], ["N", 0.5, 0.8333, 0.1282], ["N", 0.5, 0.3333, 0.1282], ["N", 0.6667, 0.6667, 0.1282], ["N", 0.8333, 1.0, 0.1282], ["N", 0.6667, 0.1667, 0.1282], ["N", 0.8333, 0.5, 0.1282], ["N", 0.0, 0.8333, 0.1282], ["N", 1.0, 0.3333, 0.1282], ["Ga", 0.1667, 0.6667, 0.1712], ["Ga", 0.3333, 1.0, 0.1712], ["Ga", 0.1667, 0.1667, 0.1712], ["Ga", 0.3333, 0.5, 0.1712], ["Ga", 0.5, 0.8333, 0.1712], ["Ga", 0.5, 0.3333, 0.1712], ["Ga", 0.6667, 0.6667, 0.1712], ["Ga", 0.8333, 1.0, 0.1712], ["Ga", 0.6667, 0.1667, 0.1712], ["Ga", 0.8333, 0.5, 0.1712], ["Ga", 0.0, 0.8333, 0.1712], ["Ga", 1.0, 0.3333, 0.1712], ["N", 0.0, 0.5, 0.1852], ["N", 0.1667, 0.8333, 0.1852], ["N", 0.0, 0.0, 0.1852], ["N", 0.1667, 0.3333, 0.1852], ["N", 0.3333, 0.6667, 0.1852], ["N", 0.3333, 0.1667, 0.1852], ["N", 0.5, 0.5, 0.1852], ["N", 0.6667, 0.8333, 0.1852], ["N", 0.5, 0.0, 0.1852], ["N", 0.6667, 0.3333, 0.1852], ["N", 0.8333, 0.6667, 0.1852], ["N", 0.8333, 0.1667, 0.1852], ["Ga", 0.0, 0.5, 0.2282], ["Ga", 0.1667, 0.8333, 0.2282], ["Ga", 0.0, 0.0, 0.2282], ["Ga", 0.1667, 0.3333, 0.2282], ["Ga", 0.3333, 0.6667, 0.2282], ["Ga", 0.3333, 0.1667, 0.2282], ["Ga", 0.5, 0.5, 0.2282], ["Ga", 0.6667, 0.8333, 0.2282], ["Ga", 0.5, 0.0, 0.2282], ["Ga", 0.6667, 0.3333, 0.2282], ["Ga", 0.8333, 0.6667, 0.2282], ["Ga", 0.8333, 0.1667, 0.2282], ["N", 0.1667, 0.6667, 0.2423], ["N", 0.3333, 1.0, 0.2423], ["N", 0.1667, 0.1667, 0.2423], ["N", 0.3333, 0.5, 0.2423], ["N", 0.5, 0.8333, 0.2423], ["N", 0.5, 0.3333, 0.2423], ["N", 0.6667, 0.6667, 0.2423], ["N", 0.8333, 1.0, 0.2423], ["N", 0.6667, 0.1667, 0.2423], ["N", 0.8333, 0.5, 0.2423], ["N", 0.0, 0.8333, 0.2423], ["N", 1.0, 0.3333, 0.2423], ["H", 0.3333, 1.0, 0.2647], ["H", 0.1667, 0.1667, 0.2647], ["H", 0.3333, 0.5, 0.2647], ["H", 0.5, 0.8333, 0.2647], ["H", 0.6667, 0.6667, 0.2647], ["H", 0.6667, 0.1667, 0.2647], ["H", 0.8333, 0.5, 0.2647], ["H", 0.0, 0.8333, 0.2647], ["H", 1.0, 0.3333, 0.2647], ["O", 0.1198, 0.5865, 0.794], ["Ti", 0.6407, 0.672, 0.6749], ["Ti", 0.8406, 0.3165, 0.9435], ["Ti", 0.3508, 0.9798, 0.9369], ["La", 0.5341, 0.171, 0.6906], ["La", 0.8681, 0.3888, 0.8675], ["O", 0.8398, 0.1709, 0.9625], ["La", 0.265, 0.5732, 0.8367], ["O", 0.9184, 0.8336, 0.9052], ["O", 0.6099, 0.6104, 0.7643], ["O", 0.3915, 0.1121, 0.9057], ["La", 0.9665, 0.2741, 0.6891], ["Ti", 0.4705, 0.1597, 0.8643], ["O", 0.8091, 0.2309, 0.9086], ["O", 0.4125, 0.7101, 0.7867], ["O", 0.0181, 0.0059, 0.6529], ["O", 0.2788, 0.8917, 0.7654], ["O", 0.0824, 0.9365, 0.7457], ["O", 0.7946, 0.6747, 0.6557], ["O", 0.3308, 0.366, 0.913], ["Ti", 0.5514, 0.4632, 0.7358], ["O", 0.5135, 0.4844, 0.9612], ["O", 0.9121, 0.074, 0.7587], ["O", 0.471, 0.6662, 0.6995], ["O", 0.6671, 0.3958, 0.7288], ["O", 0.1948, 0.3645, 0.6575], ["O", 0.6352, 0.8219, 0.6576], ["O", 0.679, 0.8404, 0.9582], ["O", 0.6332, 0.8573, 0.8947], ["O", 0.319, 0.142, 0.6565], ["La", 0.445, 0.9438, 0.8082], ["O", 0.7279, 0.1537, 0.715], ["O", 0.7092, 0.6468, 0.7104], ["La", 0.1608, 0.6236, 0.923], ["O", 0.1904, 0.845, 0.9564], ["O", 0.6391, 0.0857, 0.7788], ["La", 0.197, 0.2034, 0.7453], ["O", 0.7304, 0.8367, 0.8041], ["O", 0.3571, 0.8455, 0.7085], ["O", 0.4913, 0.0067, 0.8611], ["O", 0.4954, 0.0175, 0.9594], ["O", 0.9241, 0.9715, 0.8531], ["O", 0.1723, 0.3188, 0.9617], ["La", 0.6796, 0.3162, 0.78], ["Ti", 0.009, 0.3941, 0.7917], ["Ti", 0.5614, 0.687, 0.7948], ["O", 0.5072, 0.1938, 0.82], ["O", 0.3015, 0.0789, 0.7131], ["Ti", 0.4711, 0.8393, 0.88], ["O", 0.6182, 0.3212, 0.8758], ["O", 0.8887, 0.328, 0.7619], ["O", 0.3557, 0.6479, 0.8886], ["O", 0.4787, 0.7896, 0.8416], ["O", 0.1481, 0.3478, 0.7855], ["O", 0.4016, 0.394, 0.7102], ["La", 0.8966, 0.5893, 0.6915], ["O", 0.223, 0.3486, 0.8492], ["O", 0.4922, 0.9755, 0.6574], ["Ti", 0.1807, 0.1851, 0.9432], ["O", 0.6616, 0.8885, 0.7402], ["Ti", 0.1856, 0.321, 0.8884], ["La", 0.8348, 0.01, 0.9255], ["O", 0.4962, 0.5207, 0.6564], ["Ti", 0.3264, 0.4824, 0.6856], ["La", 0.2619, 0.6535, 0.7455], ["Ti", 0.1383, 0.9066, 0.7858], ["La", 0.9458, 0.0902, 0.8118], ["Ti", 0.4499, 0.8104, 0.6787], ["O", 0.8365, 0.6631, 0.9596], ["O", 0.692, 0.326, 0.9597], ["La", 0.8283, 0.8249, 0.7503], ["O", 0.3414, 0.8563, 0.9081], ["O", 0.1574, 0.0826, 0.7961], ["La", 0.5004, 0.6452, 0.9319], ["O", 0.0234, 0.0338, 0.9595], ["O", 0.0923, 0.8601, 0.6877], ["O", 0.1873, 0.8602, 0.8225], ["O", 0.3007, 0.1501, 0.8562], ["O", 0.3248, 0.6511, 0.9587], ["O", 0.9106, 0.7076, 0.849], ["O", 0.3229, 0.6696, 0.6565], ["Ti", 0.8404, 0.6596, 0.9208], ["O", 0.0813, 0.6831, 0.7269], ["Ti", 0.1945, 0.8838, 0.7221], ["Ti", 0.1542, 0.0526, 0.6787], ["O", 0.1969, 0.4589, 0.7129], ["La", 0.7265, 0.7456, 0.858], ["Ti", 0.9957, 0.6526, 0.8215], ["O", 0.3237, 0.1543, 0.9588], ["Ti", 0.7425, 0.0692, 0.7479], ["O", 0.0908, 0.4099, 0.8946], ["O", 0.9632, 0.7566, 0.7888], ["O", 0.6634, 0.3399, 0.6594], ["O", 0.0851, 0.1419, 0.9056], ["O", 0.0778, 0.5996, 0.8522], ["O", 0.9841, 0.4936, 0.6602], ["La", 0.535, 0.3427, 0.9253], ["O", 0.6645, 0.589, 0.9045], ["O", 0.0901, 0.1469, 0.7021], ["O", 0.9979, 0.4689, 0.9602], ["O", 0.852, 0.4737, 0.8133], ["La", 0.1005, 0.9377, 0.8691], ["O", 0.8356, 0.1579, 0.6546], ["O", 0.9071, 0.542, 0.9098], ["La", 0.3597, 0.2997, 0.8163], ["O", 0.4513, 0.3327, 0.7654], ["O", 0.9318, 0.2852, 0.8255], ["O", 0.5121, 0.5615, 0.8243]]}, "definitions": "The barrier for holes is the channel's valence edge less the insulator's, and that for electrons is the insulator's conduction edge less the channel's. By our own rule, the glass's valence edge passes over one filled level for every 20 anions, which in oxides usually puts it 0.2 to 0.7 eV under the highest, and with nitrogen can put it further. Its conduction edge passes over up to as many empty levels that are spread over fewer than ten atoms.", "run_times": ["r²SCAN and HSE06 on the channel's crystal (4 atoms): 11 s on 16 vCPUs (Intel Xeon).", "melt, quench and vibrations of the glass with PET-MAD, 6 runs (99 atoms): 1,944 to 2,293 s each on 4 vCPUs (AMD EPYC).", "r²SCAN relaxation of the glass in the DFT code, 6 runs (99 atoms): 175 to 718 s each on 16 vCPUs (AMD EPYC, Intel Xeon).", "levels of the glass in the DFT code, once with HSE06 and twice with dielectric-dependent PBE0, 6 runs (99 atoms): 275 to 429 s each on 16 vCPUs (AMD EPYC, Intel Xeon).", "melt and quench of the insulator on the channel with PET-MAD, 10 runs (276 atoms): 981 to 1,899 s each on 16 vCPUs (AMD EPYC).", "r²SCAN relaxation of the stack in the DFT code, 10 runs (366 atoms): 310 to 1,060 s each on 16 vCPUs (AMD EPYC, Intel Xeon)."]}